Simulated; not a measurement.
{"material": "amorphous As₃₉Ge₂₇Se₃₄", "family": "selector and phase-change alloys", "design": {"base": "As", "second": "Se", "second_percent": 34, "third": "Ge", "third_percent": 27, "fourth": null, "fourth_percent": 0}, "nominal_atomic_percent": {"As": 39.0, "Ge": 27.0, "Se": 34.0}, "method": "One cell of this glass, which learned potentials quenched from the melt and DFT then relaxed. One cell's values scatter about the glass's. The melts were cooled under a load, which was chosen to bring six trial glasses near their measured densities. So fast a quench leaves more disorder than a real glass has, and the composition may really crystallise or unmix. VASP then calculated the cells in r²SCAN+rVV10 at one k-point, without spin. A cell counts as relaxed if no force is over 0.15 eV/Å. A learned potential proposes how the ions follow a strain or a field, and directions in which it slides are pinned. That can leave one cell's modulus a fifth too high. The moduli are Voigt's averages, an upper bound. Neighbours are counted within 0.4 Å of the sum of their covalent radii but not across four-membered rings, and their means are over the atoms. The mean bond length averages each kind of bond's median. The formation energy is from the elements' crystals and molecules, whose runs had their own cutoff and k-meshes, with no correction. The electrons' responses are plain r²SCAN's. The spectrum is of independent electrons on a finer mesh, with the empty bands raised by HSE06's shift. Tauc's line is fitted where α is 100,000 to 400,000 per cm. The index is at 1550 nm, from that spectrum alone. The index leaves out the defects' absorption, below the Tauc gap or under 0.25 eV in r²SCAN. A nearly gapless cell's index can be a fifth from the others'.", "check_against_measurements": {"summary": "Against measurements on chalcogenide films and glasses, this method's mean error, and its root-mean-square error in a change, were: density 3% low and 4% (32 cases, and 1 with no value); Young's modulus 14% low and 20% (32 cases); index 7% high and 11% (18 cases); dielectric constant κ 4% high and 24% (8 cases, and 2 with no value); Tauc gap 22% low and 29% (27 cases). Over amorphous materials of all sorts, they were 1% high and 2% for 50 bond lengths, and 1% high and 13% for 53 coordination numbers. Between like materials the Tauc gap did no better than predicting no change. There were too few cases to judge dielectric constant κ. No formation energy or thermal conductivity was compared.", "properties": {"density": {"bar": "met", "least_change_taken_as_resolved": "10%"}, "Young's modulus": {"bar": "missed, with an error in a change of 20%, against a bar of 13% and 44% for predicting no change", "least_change_taken_as_resolved": "22%"}, "refractive index": {"bar": "missed, with an error in a change of 11%, against a bar of 3.5% and 22% for predicting no change", "least_change_taken_as_resolved": "13%"}, "mean bond length": {"bar": "missed, with an error in a change of 2.7% among films, against a bar of 2% and 22% for predicting no change", "least_change_taken_as_resolved": "4%"}, "mean coordination number": {"bar": "missed, with an error in a change of 13% (15% among films), against a bar of 10% and 69% for predicting no change", "least_change_taken_as_resolved": "17%"}}, "failed": {"Tauc gap, between like materials": "an error in a change of 29%, against a bar of 9% and 24% for predicting no change"}}, "atoms_in_the_cell": {"As": 38, "Ge": 26, "Se": 33}, "density_g_per_cm3": 4.764, "youngs_modulus_gpa": 31.129, "mean_coordination": 2.907, "mean_bond_length_angstrom": 2.453, "formation_energy_ev_per_atom": -0.033, "static_dielectric_constant": 19.541, "refractive_index": 3.614, "tauc_gap_ev": 0.922, "bulk_modulus_gpa": 21.508, "shear_modulus_gpa": 12.365, "electronic_dielectric_constant": 11.808, "hse06_gap_between_levels_at_gamma_ev": 0.963, "failures": [], "structure_from_the_learned_potential": {"cubic_cell_side_angstrom": 13.69, "positions_angstrom": {"As": [[11.057, 1.253, 5.734], [3.862, 6.659, 3.524], [9.539, 7.91, 7.386], [1.901, 10.622, 0.345], [10.041, 11.284, 5.905], [10.675, 4.532, 7.543], [11.368, 12.838, 4.453], [13.281, 4.185, 11.291], [12.853, 4.676, 4.525], [11.096, 9.131, 13.041], [6.571, 12.913, 10.954], [9.624, 6.18, 9.171], [0.001, 5.985, 12.999], [9.778, 0.039, 2.743], [5.126, 9.29, 12.343], [3.222, 13.543, 2.033], [9.218, 12.821, 7.709], [5.123, 1.439, 2.038], [11.55, 7.075, 2.363], [1.968, 6.145, 9.047], [12.1, 12.145, 13.037], [4.095, 12.379, 11.887], [11.9, 5.105, 0.841], [4.133, 11.774, 0.553], [3.136, 7.938, 12.728], [0.243, 12.454, 1.027], [10.504, 6.274, 5.791], [1.977, 4.168, 10.553], [8.682, 0.998, 6.13], [1.549, 2.445, 8.811], [12.562, 10.893, 2.362], [3.255, 0.995, 12.278], [12.889, 8.762, 1.056], [2.101, 0.362, 10.153], [0.553, 10.831, 4.17], [3.77, 2.617, 7.638], [11.875, 7.033, 9.611], [5.723, 1.449, 4.42]], "Ge": [[11.669, 6.974, 12.044], [2.062, 9.606, 2.625], [4.485, 8.964, 7.614], [8.672, 3.02, 7.532], [11.918, 9.49, 9.414], [4.301, 0.932, 9.269], [3.807, 3.503, 2.168], [11.48, 0.038, 7.98], [4.222, 12.163, 3.88], [7.212, 7.933, 6.636], [3.764, 5.767, 7.243], [3.823, 5.412, 12.757], [6.287, 9.914, 0.993], [11.669, 0.818, 12.246], [12.124, 10.535, 7.094], [8.436, 5.357, 4.903], [8.948, 0.853, 10.399], [13.054, 3.494, 6.911], [3.533, 1.096, 5.715], [6.748, 7.535, 12.252], [10.155, 11.86, 1.138], [2.04, 8.355, 10.463], [8.184, 10.858, 11.105], [11.171, 2.99, 3.824], [1.105, 3.409, 3.777], [9.767, 8.244, 1.173]], "Se": [[5.136, 2.1, 11.187], [4.995, 5.419, 1.461], [10.429, 11.292, 10.191], [5.737, 7.073, 8.444], [3.355, 4.364, 4.487], [1.33, 1.242, 4.705], [8.05, 11.592, 13.43], [5.848, 12.923, 8.681], [0.576, 5.678, 7.066], [1.765, 7.201, 2.546], [11.528, 1.554, 9.784], [6.328, 10.142, 6.676], [7.557, 7.383, 0.871], [8.457, 8.444, 10.861], [13.435, 12.496, 7.657], [3.031, 7.866, 6.089], [6.47, 12.895, 4.188], [3.115, 10.096, 9.136], [6.006, 5.406, 11.61], [7.053, 7.225, 4.351], [4.325, 9.811, 3.451], [13.524, 2.241, 12.732], [7.874, 2.958, 9.732], [9.345, 10.073, 2.651], [11.607, 1.468, 2.024], [0.118, 9.793, 10.943], [13.343, 9.121, 5.598], [9.47, 1.498, 12.737], [1.571, 3.45, 1.432], [6.998, 4.34, 6.486], [9.056, 3.934, 3.083], [3.298, 12.426, 6.065], [10.2, 5.245, 12.799]]}}, "structure_relaxed_by_dft": {"cubic_cell_side_angstrom": 13.678, "positions_angstrom": {"As": [[11.133, 1.319, 5.778], [3.895, 6.742, 3.647], [9.688, 7.659, 7.097], [1.756, 10.616, 0.642], [10.103, 11.246, 5.913], [10.613, 4.265, 7.61], [11.378, 12.88, 4.479], [13.26, 4.326, 11.258], [13.048, 4.855, 4.5], [11.121, 9.325, 13.175], [6.803, 12.689, 10.909], [9.625, 6.098, 9.031], [13.634, 6.037, 13.045], [9.668, 13.637, 2.845], [5.07, 9.503, 12.226], [3.096, 13.646, 2.255], [9.38, 12.697, 7.907], [5.119, 1.418, 2.02], [11.312, 7.086, 2.436], [1.779, 6.323, 9.081], [13.448, 12.335, 12.593], [2.29, 12.775, 12.152], [11.714, 5.155, 0.852], [3.711, 12.097, 0.412], [3.176, 8.092, 12.783], [0.21, 12.468, 1.37], [10.397, 5.754, 5.65], [2.042, 4.336, 10.534], [8.774, 0.856, 6.302], [1.759, 2.8, 8.531], [12.431, 10.815, 2.514], [2.476, 1.561, 12.105], [12.809, 8.701, 1.214], [1.854, 0.675, 9.831], [0.511, 10.803, 4.325], [4.16, 2.654, 7.845], [11.851, 6.951, 9.642], [5.89, 1.438, 4.377]], "Ge": [[11.59, 7.119, 12.086], [2.06, 9.589, 2.858], [4.613, 8.966, 7.618], [8.555, 2.839, 7.703], [11.962, 9.381, 9.323], [4.322, 0.83, 9.468], [3.909, 3.545, 2.14], [11.614, 0.054, 7.866], [4.262, 12.186, 3.93], [7.295, 7.838, 6.587], [3.614, 5.781, 7.41], [3.819, 5.565, 12.728], [6.277, 9.921, 0.859], [12.09, 0.721, 11.833], [12.137, 10.444, 7.054], [8.208, 5.02, 4.793], [8.818, 0.468, 10.275], [13.164, 3.445, 6.702], [3.785, 1.146, 5.875], [6.649, 7.713, 11.985], [10.122, 11.64, 1.294], [2.226, 8.284, 10.468], [8.489, 10.88, 11.085], [10.887, 3.516, 2.928], [1.311, 3.563, 3.883], [9.627, 8.37, 1.21]], "Se": [[4.904, 1.656, 11.637], [4.992, 5.495, 1.39], [10.779, 11.301, 10.355], [5.827, 7.021, 8.402], [3.599, 4.407, 4.504], [1.517, 1.466, 5.031], [8.04, 11.432, 13.441], [5.872, 12.891, 8.657], [0.529, 5.683, 6.516], [1.735, 7.205, 2.698], [12.127, 1.655, 9.589], [6.474, 10.087, 6.641], [7.413, 7.548, 0.664], [8.526, 8.513, 10.697], [13.517, 12.306, 7.64], [3.089, 7.884, 6.099], [6.537, 12.829, 4.171], [3.248, 10.086, 9.159], [5.944, 5.509, 11.527], [7.007, 7.056, 4.348], [4.37, 9.852, 3.441], [13.171, 2.575, 12.919], [7.815, 2.722, 9.929], [9.06, 9.989, 2.848], [11.404, 1.366, 1.907], [0.162, 9.523, 10.888], [13.336, 8.97, 5.603], [9.81, 0.649, 12.515], [1.64, 3.367, 1.504], [6.886, 4.143, 6.559], [8.385, 3.688, 2.852], [3.403, 12.452, 6.153], [10.071, 5.336, 12.776]]}}, "run_times": ["melt and quench on a learned NEP in LAMMPS, and an anneal on PET-MAD-S 1.6, 6 runs (97 to 103 atoms): 1,035 to 1,344 s each on 4 vCPUs (AMD EPYC).", "r²SCAN+rVV10 relaxation in VASP, 6 runs (97 to 103 atoms): 377 to 1,612 s each on 16 vCPUs (AMD EPYC).", "r²SCAN response to a field in VASP, 4 runs (97 to 103 atoms): 1,789 to 7,834 s each on 16 vCPUs (AMD EPYC, Intel Xeon).", "r²SCAN+rVV10 force constants in VASP, 4 runs (97 to 103 atoms): 529 to 682 s each on 16 vCPUs (AMD EPYC).", "r²SCAN+rVV10 elastic constants in VASP, 6 runs (97 to 103 atoms): 670 to 1,112 s each on 16 vCPUs (AMD EPYC).", "HSE06 levels in VASP, 4 runs (97 to 103 atoms): 130 to 201 s each on 16 vCPUs (AMD EPYC, Intel Xeon).", "r²SCAN optical spectrum in VASP, 4 runs (97 to 103 atoms): 320 to 563 s each on 16 vCPUs (AMD EPYC, Intel Xeon)."]}